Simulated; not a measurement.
{"title": "AsH₃(g) → AsH₂* + H*, at two bonded surface atoms (bare Al and bare N) on AlN(10-10)", "sort": "dissociative adsorption", "process": "epitaxy on AlN from the vapour, or its doping, pretreatment or contamination", "equation": "AsH₃(g) → AsH₂* + H*", "surface": "AlN(10-10): the unreconstructed m-plane. It is clean. The site is two bonded surface atoms (Al and N), which are bare. In the equation, * marks a group on the surface.", "molecules": ["arsine"], "series": [{"series": "dissociative adsorption, as the reaction changes (crystal: AlN; face: (10-10); cover of the other sites: none; at two bonded surface atoms (bare Al and bare N))", "what_changes": "the reaction", "here": "AsH₃(g) → AsH₂* + H*"}, {"series": "dissociative adsorption, as the crystal changes (reaction: AsH₃(g) → AsH₂* + H*; face: (10-10); cover of the other sites: none; site: two bonded surface atoms)", "what_changes": "the crystal", "here": "AlN, at two bonded surface atoms (bare Al and bare N)"}, {"series": "dissociative adsorption, as the face changes (reaction: AsH₃(g) → AsH₂* + H*; crystal: AlN; cover of the other sites: none)", "what_changes": "the face", "here": "(10-10), at two bonded surface atoms (bare Al and bare N)"}, {"series": "dissociative adsorption, as the site changes (reaction: AsH₃(g) → AsH₂* + H*; crystal: AlN; face: (10-10); cover of the other sites: none)", "what_changes": "the site", "here": "at two bonded surface atoms (bare Al and bare N)"}], "method": {"slab": "The slab has 6 atomic layers, and was built at the bulk's r²SCAN+rVV10 lattice constants. Its lowest two layers are held, as is the underside's ending of H. The top's reconstruction and cover were chosen, and weren't tested against others. For this record DFT relaxed all but the 48 held atoms of the slab's 112 (Al₄₈N₄₈H₁₆), in a periodic cell of 12.42 by 9.95 Å at 90° (1.23 nm²) that is 25 Å high. Any DFT that went into making the slab beforehand, as for its lattice constants, was done in our DFT code, another plane-wave PAW code.", "dft": "Plane-wave PAW DFT in VASP 6.6.1, with a cutoff of 500 eV, a 2×2 mesh of k-points shifted from Γ by 0.5 and 0.5 of a step, Gaussian smearing of 0.02 eV and a dipole correction. Each gas is one molecule in a box, at the same cutoff. The PAW datasets are VASP's Al, As_d, H_GW and N_GW_new, whose projectors are applied in real space on slabs. Structures were converged on r²SCAN+rVV10's own forces, to 0.03 eV/Å unless a doubt says otherwise, by our optimiser, in which a learned potential only chooses the next point. Each energy is then a single point from a fresh start, with its total moment held at a whole number. Where a closed shell on a slab had orbitals that polarise easily, or a narrow gap, a start with opposed moments was tried too, and a triplet if that won, if the gap was narrow or, in r²SCAN+rVV10, if one atom had filled and empty levels close together. A molecule with a small gap was tried at other total moments. Other methods began from r²SCAN+rVV10's moments, and on a slab kept an open shell's total. The lowest state is given, and that search can miss a lower one. The values in HSE06-D3(BJ), rev-vdW-DF2 and RPBE are such single points on r²SCAN+rVV10's structures, and not those methods' own minima or saddles. RPBE has no dispersion term, so can put a state that dispersion binds, as it does a large adsorbed molecule, far too high. Short launches in RPBE start each run, seed its spins, and print the charges of r²SCAN+rVV10's orbitals, which they then hold still. Their energies and forces, of which VASP can warn, aren't used.", "search": "Paths were searched with the potential PET-MAD (PET-MAD-S 1.6, learned from r²SCAN without spin), with D3(BJ) added. From 2 choices of reacting atoms it relaxed 112 poses with the bonds half made, tried to climb from 17 of them to saddles, and drove the bonds from 10 other starts, and found 6 paths, repeats included. The choices were of these sorts: AsH₂ goes to the Al atom and H to the N atom; AsH₂ goes to the N atom and H to the Al atom. 2 of the lowest paths were then tried in DFT. The record gives one that runs downhill from the gas if there is one, and otherwise the lowest, preferring those without side reactions. Each saddle has a negative curvature in DFT, and was followed down on both sides. A lower path, or another reaction altogether, may exist. Any barrier between the gas and the path's start wasn't searched for in DFT.", "zero_point_terms": "They are harmonic, from the vibrations of 10 atoms at and around the reacting bonds, with all the others held. Each is for r²SCAN+rVV10's own states, and needn't suit a method whose value is between others. DFT's are from central differences of 0.03 Å, which soften the turning of an X–H, so that a free H₂'s or HF's reads up to about 200i cm⁻¹. "}, "known_errors": ["This sort of step missed our check against measurements. Against 3 measured activation energies of hydrides' and HCl's sticking on Si(001) and Ge(001), with zero-point terms added and the lowest of our mechanisms for each, r²SCAN+rVV10 was off by 0.33 eV on average (98% of their mean size), and too low in each. On the same structures the error was 0.26 eV (77%) in HSE06-D3(BJ), 0.21 eV (62%) in rev-vdW-DF2, 0.19 eV (57%) in RPBE. An apparent activation energy of sticking is only a rough measure of the saddle's energy from the gas. These checks, and any counts of repeated searches, are from calculations in our DFT code, another code. On our DFT code's structures for 81 cases, VASP's barriers and energies differed from that code's by a mean 0.016 eV in r²SCAN+rVV10 (1.4% of their mean size), by 0.009 eV or less in HSE06-D3(BJ) and RPBE (under 1%), and by 0.031 eV in rev-vdW-DF2 (3%). In the 38 quickest of 64 cases that were repeated whole, r²SCAN+rVV10's values differed by a median 0.013 eV (1%). But three of those searches ended with another path or site, and had values up to fourfold, or 1.5 eV, apart.", "In 94 random steps of this kind, a second search with two to four times the tries found a path more than 0.1 eV lower, or one with no barrier, in 6, where barriers averaged 1.0 eV. Six slower ones hadn't ended, and neither search can find a mechanism that wasn't among its routes.", "In our DFT code, a finer k-mesh moved barriers and reaction energies by under 0.01 eV on average (under 1%), and by 0.17 eV at most.", "Energies are electronic ones, extrapolated to no smearing, with no zero-point, thermal or entropy terms and no spin–orbit coupling. They hold for this slab and coverage, and the slab's size wasn't varied for this case."], "reacting_bonds": {"site_and_mechanism": "AsH₂ goes to the Al atom and H to the N atom", "bonds_to_form": ["As113–Al2", "H114–N6"], "bonds_to_break": ["As113–H114"]}, "outcome": "One saddle was found on the path.", "values": [{"quantity": "barrier", "definition": "The energy of the saddle less that of the path's start.", "eV": {"r²SCAN+rVV10": 0.82, "HSE06-D3(BJ)": 0.85, "rev-vdW-DF2": 0.78, "RPBE": 0.76}, "agreement": "The slab's 3 methods with dispersion span 0.07 eV, or 9% of r²SCAN+rVV10's value.", "zero_point_term_to_add_eV": {"r²SCAN+rVV10": -0.1}}, {"quantity": "saddle's energy from the gas", "definition": "The energy of the saddle less that of the reactants apart. It's negative where the saddle lies below the gas's level.", "eV": {"r²SCAN+rVV10": -0.16, "HSE06-D3(BJ)": -0.3, "rev-vdW-DF2": -0.09, "RPBE": 0.36}, "agreement": "The slab's 3 methods with dispersion agree on the sign, and span 0.21 eV, or 131% of r²SCAN+rVV10's value. RPBE, without dispersion, has the opposite sign to r²SCAN+rVV10.", "zero_point_term_to_add_eV": {"r²SCAN+rVV10": -0.03}}, {"quantity": "reverse barrier", "definition": "The energy of the saddle less that of the path's end.", "eV": {"r²SCAN+rVV10": 2.09, "HSE06-D3(BJ)": 2.17, "rev-vdW-DF2": 1.97, "RPBE": 1.99}, "agreement": "The slab's 3 methods with dispersion span 0.20 eV, or 10% of r²SCAN+rVV10's value.", "zero_point_term_to_add_eV": {"r²SCAN+rVV10": -0.15}}, {"quantity": "adsorption energy", "definition": "The energy of the path's start less that of the reactants apart. It's negative where the gas binds, before it reacts. Only places near the reacting sites were searched.", "eV": {"r²SCAN+rVV10": -0.98, "HSE06-D3(BJ)": -1.15, "rev-vdW-DF2": -0.87, "RPBE": -0.4}, "agreement": "The slab's 3 methods with dispersion agree on the sign, and span 0.28 eV, or 29% of r²SCAN+rVV10's value. RPBE, without dispersion, has the same sign as r²SCAN+rVV10.", "zero_point_term_to_add_eV": {"r²SCAN+rVV10": 0.07}}, {"quantity": "reaction energy", "definition": "The energy of the path's end less that of the reactants apart. It's negative where the step releases energy. The product is the minimum in which this path ends, and may not be the lowest.", "eV": {"r²SCAN+rVV10": -2.25, "HSE06-D3(BJ)": -2.47, "rev-vdW-DF2": -2.06, "RPBE": -1.63}, "agreement": "The slab's 3 methods with dispersion agree on the sign, and span 0.41 eV, or 18% of r²SCAN+rVV10's value. RPBE, without dispersion, has the same sign as r²SCAN+rVV10.", "zero_point_term_to_add_eV": {"r²SCAN+rVV10": 0.12}}, {"quantity": "reaction energy to the lowest product found", "definition": "The same equation's energy, to the lowest product of a separate search over sites and conformers, which a learned potential proposed and DFT relaxed. No path to that product was calculated. This case's series take this value. Its route or site, before it relaxed: AsH₂ goes to the Al atom and H to the N atom. In it Al2 is bonded to N22, N23, N6 and As113; N6 is bonded to H114, Al27, Al26 and Al2; As113 is bonded to H116, H115 and Al2; H114 is bonded to N6.", "eV": {"r²SCAN+rVV10": -2.38, "HSE06-D3(BJ)": -2.59, "rev-vdW-DF2": -2.19, "RPBE": -1.75}, "agreement": "The slab's 3 methods with dispersion agree on the sign, and span 0.40 eV, or 17% of r²SCAN+rVV10's value. RPBE, without dispersion, has the same sign as r²SCAN+rVV10."}], "rate_constants": {"about": "log₁₀ of rates in s⁻¹ over one saddle at one site, by harmonic transition-state theory. Each takes its method's energies, and r²SCAN+rVV10's quantum vibrations of the atoms that the zero-point terms cover, with those under 50 cm⁻¹ raised to that. The spread is that of the methods with dispersion. It isn't the whole error, since tunnelling, other paths, anharmonic motion and the other atoms' entropy are left out. None is given where a barrier is too low for the theory, or from a molecule that the method binds by under 3kT. They haven't been checked against measurements, and aren't rates of growth or etching.", "tables": [{"of": "From the gas over the saddle. It's for a free site and an ideal gas at 1 Torr, and holds while adsorbed molecules mostly desorb again. None is given where they would mostly fill the site.", "rates": [{"celsius": 1100, "log10_per_second": {"r²SCAN+rVV10": 4.2, "HSE06-D3(BJ)": null, "rev-vdW-DF2": 3.9, "RPBE": 2.3}}, {"celsius": 1350, "log10_per_second": {"r²SCAN+rVV10": 4.3, "HSE06-D3(BJ)": null, "rev-vdW-DF2": 4.0, "RPBE": 2.6}}, {"celsius": 1600, "log10_per_second": {"r²SCAN+rVV10": 4.3, "HSE06-D3(BJ)": null, "rev-vdW-DF2": 4.1, "RPBE": 2.9}}]}, {"of": "From the path's start over the saddle. The molecule can desorb instead, so this doesn't rank gases by how readily they react.", "rates": [{"celsius": 1100, "log10_per_second": {"r²SCAN+rVV10": 11.1, "HSE06-D3(BJ)": 11.0, "rev-vdW-DF2": 11.2, "RPBE": null}, "spread_in_decades": 0.2}, {"celsius": 1350, "log10_per_second": {"r²SCAN+rVV10": 11.5, "HSE06-D3(BJ)": 11.4, "rev-vdW-DF2": 11.7, "RPBE": null}, "spread_in_decades": 0.3}, {"celsius": 1600, "log10_per_second": {"r²SCAN+rVV10": 11.9, "HSE06-D3(BJ)": 11.8, "rev-vdW-DF2": 12.0, "RPBE": null}, "spread_in_decades": 0.2}]}, {"of": "Backwards from the path's end over the saddle.", "rates": [{"celsius": 1100, "log10_per_second": {"r²SCAN+rVV10": 6.3, "HSE06-D3(BJ)": 6.0, "rev-vdW-DF2": 6.7, "RPBE": 6.7}, "spread_in_decades": 0.7}, {"celsius": 1350, "log10_per_second": {"r²SCAN+rVV10": 7.4, "HSE06-D3(BJ)": 7.2, "rev-vdW-DF2": 7.8, "RPBE": 7.7}, "spread_in_decades": 0.6}, {"celsius": 1600, "log10_per_second": {"r²SCAN+rVV10": 8.3, "HSE06-D3(BJ)": 8.1, "rev-vdW-DF2": 8.6, "RPBE": 8.5}, "spread_in_decades": 0.5}]}]}, "notes": ["HSE06-D3(BJ)'s exact exchange is on VASP's coarser grid (PRECFOCK = Fast). "], "states": {"about": "All of these are r²SCAN+rVV10's, unless a key names another method. An atom's number is its place in the cell, and a bonded neighbour is any atom within about 1.3 times the sum of the covalent radii, which at a saddle can be a mere contact. Energies count from the surface before the step, with any arriving gas far away. An imaginary wavenumber is from DFT's curvature along a direction that the optimiser's model gave, so its size is roughly a lower limit. Stiff vibrations are the harmonic ones above 1300 cm⁻¹, of the atoms around the reacting bonds alone. A slab's gap and edges are those of the whole thin slab at its k-points, surface states and underside included, so they aren't the material's own. Those points omit Γ, so they can overstate even the slab's gap, and serve only to compare states. Where a molecule has no bound empty level, its LUMO is a state of its box. The dipole is the whole cell's, and is positive where its positive end is on top. Bader's charges are from VASP's smooth valence density, in basins that critic2 found, and in tests lay up to 0.23 e from those of our DFT code (about 6% of Si's, and 10% of H's). ", "in_order": [{"state": "the surface before the step", "is": "a minimum", "bonded_neighbours_Å": {"Al2": "N6 1.76, N22 1.84, N23 1.84", "N6": "Al2 1.76, Al27 1.83, Al26 1.83"}, "bader_charges_e": {"Al2": 2.33, "N6": -2.32}, "gap_eV": {"r²SCAN+rVV10": 3.42, "HSE06-D3(BJ)": 4.17}, "band_edges_from_the_vacuum_eV": {"r²SCAN+rVV10": {"highest_filled": -5.84, "lowest_empty": -2.42}, "HSE06-D3(BJ)": {"highest_filled": -6.33, "lowest_empty": -2.16}}, "dipole_e_Å": 0.96}, {"state": "the arriving gas", "is": "a molecule of AsH₃", "lengths_Å": {"As113–H114": 1.52}, "stiff_vibrations_per_cm": [2180, 2200, 2201], "bonded_neighbours_Å": {"As113": "H116 1.52, H115 1.52, H114 1.52", "H114": "As113 1.52"}, "bader_charges_e": {"As113": 0.73, "H114": -0.24}, "homo_lumo_gap_eV": {"r²SCAN+rVV10": 6.74, "HSE06-D3(BJ)": 6.83}}, {"state": "the path's start", "is": "a minimum", "energy_eV": -0.98, "lengths_Å": {"As113–Al2": 2.6, "H114–N6": 4.14, "As113–H114": 1.52}, "stiff_vibrations_per_cm": [2187, 2270, 2290], "bonded_neighbours_Å": {"Al2": "N6 1.78, N22 1.87, N23 1.87, As113 2.60", "N6": "Al2 1.78, Al27 1.82, Al26 1.82", "As113": "H115 1.50, H116 1.50, H114 1.52, Al2 2.60", "H114": "As113 1.52"}, "bader_charges_e": {"Al2": 2.36, "N6": -2.33, "As113": 0.59, "H114": -0.23, "sum over the atoms from the gas": -0.01}, "gap_eV": {"r²SCAN+rVV10": 3.15, "HSE06-D3(BJ)": 3.88}, "dipole_e_Å": 1.31}, {"state": "the saddle", "is": "a saddle", "energy_eV": -0.16, "lengths_Å": {"As113–Al2": 2.55, "H114–N6": 1.69, "As113–H114": 1.63}, "angles_deg": {"H114–As113–Al2": 66, "As113–H114–N6": 125}, "imaginary_wavenumber_per_cm": 980, "stiff_vibrations_per_cm": [1592, 2219, 2253], "bonded_neighbours_Å": {"Al2": "N6 1.84, N22 1.86, N23 1.86, As113 2.55", "N6": "Al26 1.83, Al27 1.83, Al2 1.84", "As113": "H116 1.50, H115 1.50, H114 1.63, Al2 2.55", "H114": "As113 1.63"}, "bader_charges_e": {"Al2": 2.36, "N6": -2.23, "As113": 0.17, "H114": 0.11, "sum over the atoms from the gas": -0.11}, "gap_eV": {"r²SCAN+rVV10": 3.2, "HSE06-D3(BJ)": 3.87}, "dipole_e_Å": 1.17}, {"state": "the path's end", "is": "a minimum", "energy_eV": -2.25, "lengths_Å": {"As113–Al2": 2.47, "H114–N6": 1.02, "As113–H114": 3.0}, "stiff_vibrations_per_cm": [2145, 2167, 3415], "bonded_neighbours_Å": {"Al2": "N23 1.90, N22 1.90, N6 1.93, As113 2.47", "N6": "H114 1.02, Al26 1.88, Al27 1.88, Al2 1.93", "As113": "H115 1.52, H116 1.52, Al2 2.47", "H114": "N6 1.02"}, "bader_charges_e": {"Al2": 2.31, "N6": -2.05, "As113": -0.22, "H114": 0.42, "sum over the atoms from the gas": -0.28}, "gap_eV": {"r²SCAN+rVV10": 2.89, "HSE06-D3(BJ)": 3.52}, "dipole_e_Å": 0.65}]}, "structures": {"about": "Positions in Å of the reacting groups and the atoms that hold them, with the vacuum along +z. The slab is periodic in its plane, so two bonded atoms may be printed a cell apart. The minima and saddles are r²SCAN+rVV10's.", "the path's start": "Al2 4.66 2.56 13.66; N6 4.66 4.34 13.73; N22 3.11 1.85 12.88; N23 6.20 1.85 12.88; Al26 3.11 4.91 12.95; Al27 6.20 4.91 12.95; As113 4.67 1.35 15.97; H114 4.67 2.16 17.25; H115 3.56 0.40 16.30; H116 5.85 0.48 16.27", "the saddle": "Al2 4.65 2.52 13.66; N6 4.66 4.36 13.72; N22 3.11 1.85 12.87; N23 6.20 1.85 12.88; Al26 3.10 4.92 12.93; Al27 6.21 4.92 12.94; As113 4.62 2.77 16.20; H114 4.62 4.19 15.40; H115 3.47 2.56 17.14; H116 5.77 2.60 17.15", "the path's end": "Al2 4.66 2.42 13.85; N6 4.66 4.34 13.71; N22 3.12 1.87 12.88; N23 6.19 1.87 12.87; Al26 3.06 4.92 12.90; Al27 6.25 4.92 12.90; As113 4.69 2.09 16.30; H114 4.65 4.62 14.69; H115 3.70 0.93 16.20; H116 5.87 1.13 16.17"}, "run_times": ["relaxations with the learned potential PET-MAD and D3(BJ) (112 atoms): 27 s on 8 vCPUs (Intel Xeon).", "search for the step's paths with the learned potential PET-MAD and D3(BJ) (116 atoms): 1,611 s on 16 vCPUs (Intel Xeon).", "r²SCAN+rVV10 relaxation in VASP, with the learned potential PET-MAD choosing the steps, 5 runs (112 to 116 atoms): 562 to 910 s each on 32 vCPUs (AMD EPYC, Intel Xeon).", "r²SCAN+rVV10 single point in VASP, after a rough start in RPBE, 8 runs (112 to 116 atoms): 285 to 399 s each on 32 vCPUs (AMD EPYC, Intel Xeon).", "r²SCAN+rVV10 relaxation of a molecule in VASP, with the learned potential PET-MAD choosing the steps (4 atoms): 108 s on 8 vCPUs (AMD EPYC).", "r²SCAN+rVV10 single point of a molecule in VASP, after a rough start in RPBE (4 atoms): 115 s on 8 vCPUs (AMD EPYC).", "r²SCAN+rVV10 search for saddles and their ends in VASP, with the learned potential PET-MAD choosing the steps (116 atoms): 4,752 s on 32 vCPUs (AMD EPYC).", "rev-vdW-DF2 single point of a molecule in VASP, after a rough start in RPBE (4 atoms): 38 s on 8 vCPUs (Intel Xeon).", "RPBE single point of a molecule in VASP, after a rough start in RPBE (4 atoms): 15 s on 8 vCPUs (Intel Xeon).", "HSE06-D3(BJ) single point of a molecule in VASP, after a rough start in RPBE (4 atoms): 21 s on 8 vCPUs (Intel Xeon).", "rev-vdW-DF2 single point in VASP, after a rough start in RPBE, 5 runs (112 to 116 atoms): 312 to 456 s each on 16 vCPUs (AMD EPYC, Intel Xeon).", "RPBE single point in VASP, after a rough start in RPBE, 5 runs (112 to 116 atoms): 269 to 336 s each on 16 vCPUs (AMD EPYC, Intel Xeon).", "HSE06-D3(BJ) single point in VASP, after a rough start in RPBE, 5 runs (112 to 116 atoms): 984 to 5,010 s each on 32 vCPUs (AMD EPYC, Intel Xeon).", "r²SCAN+rVV10 force constants by finite differences in VASP, 4 runs (112 to 116 atoms): 4,133 to 7,745 s each on 32 vCPUs (AMD EPYC, Intel Xeon).", "r²SCAN+rVV10 force constants by finite differences in VASP (4 atoms): 520 s on 8 vCPUs (Intel Xeon).", "search for the lowest product with the learned potential PET-MAD and D3(BJ) (116 atoms): 177 s on 16 vCPUs (Intel Xeon)."]}